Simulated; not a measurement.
{"formula": "RbCuZrSe3", "space_group": "Cmcm", "property": "relaxed structure and ground state", "method": {"name": "BEEF-vdW", "program": "VASP 6.6.1", "in_general": "The crystal is relaxed with density functional theory in VASP, a plane-wave PAW code, using BEEF-vdW, a nonlocal van der Waals functional that was trained on molecules, solids and surfaces, with spin. DFT starts from a learned potential's guess (PET-MAD or PET-OMat) where that lies near the starting structure, and from the starting structure too where the guess goes far. A few collinear magnetic orders are tried wherever a moment survives, and the relaxation keeps the starting symmetry unless such an order lowers it. All this is at 0 K, for perfectly ordered crystals, without zero-point energy, spin–orbit coupling or a Hubbard U. VASP gives the energies, forces and stresses, and our own optimiser moves the atoms and the cell, with the stress corrected for the finite cutoff."}, "structure": {"cell": {"a": 3.956, "b": 15.642, "c": 10.314}, "sites": [["Rb", "4c", 0, 0.253, 0.25], ["Cu", "4c", 0, 0.5324, 0.25], ["Zr", "4a", 0, 0, 0], ["Se", "4c", 0, 0.9369, 0.25], ["Se", "8f", 0, 0.383, 0.5506]], "relaxed_in": "BEEF-vdW", "starting_structure": "a calculated one from the Alexandria database", "before_relaxation": {"space_group": "Cmcm", "cell": {"a": 3.933, "b": 15.591, "c": 10.269}, "sites": [["Rb", "4c", 0, 0.2526, 0.25], ["Cu", "4c", 0, 0.5312, 0.25], ["Zr", "4a", 0, 0, 0], ["Se", "4c", 0, 0.9361, 0.25], ["Se", "8f", 0, 0.3829, 0.5531]]}}, "values": {"volume_Å3_per_atom": 26.59, "density_g_per_cm3": 4.97, "formation_energy_eV_per_atom": -1.129, "band_gap_eV": 0.37, "least_direct_gap_eV": 0.37, "magnetic_order": "none"}, "notes_on_the_results": {"notes": ["Relaxed RbCuZrSe₃: space group Cmcm, 12 atoms in the primitive cell, 26.59 Å³ per atom, 4.97 g/cm³", "Neighbours: Rb has 8 Se (2 at 3.49, 4 at 3.56 and 2 at 3.71 Å). Cu has 4 Se (2 at 2.45 and 2 at 2.48 Å) and 4 Zr at 3.29 Å [CuSe₄ tetrahedron, angles 106 to 115°]. Zr has 6 Se (4 at 2.74 and 2 at 2.76 Å) and 4 Cu at 3.29 Å [ZrSe₆ octahedron, angles 87 to 93°]. Se1 has 2 Cu at 2.48 Å (106° apart), 2 Zr at 2.76 Å and 2 Rb at 3.49 Å. Se2 has 1 Cu at 2.45 Å, 2 Zr at 2.74 Å and 3 Rb (2 at 3.56 and 1 at 3.71 Å). The shortest Rb–Rb distance is 3.96 Å, Cu–Cu 3.96 Å, Zr–Zr 3.96 Å and Rb–Cu 3.98 Å.", "Formation energy: −1.129 eV per atom, from bcc Rb (space group Im-3m), fcc Cu (space group Fm-3m), hcp Zr (space group P6_3/mmc) and trigonal Se (space group P3_121).", "Magnetism: no moments survive from a start with parallel spins.", "Band gap (BEEF-vdW): 0.37 eV, direct, at Γ."]}, "run_times": {"this_calculation": ["The learned potential PET-MAD, first guess at the structure, which DFT may not use (12 atoms): 10 s on 4 vCPUs (Intel Xeon).", "VASP, BEEF-vdW single point, 3 runs (12 atoms): from 66 s (20 k-points, spin-polarised, light settings) to 2.2 min (80 k-points) on 16 vCPUs (AMD EPYC), summing to 4.5 min.", "The learned potential PET-OMat, finite-difference Hessian to precondition DFT's relaxation (12 atoms): 8 s on 4 vCPUs (Intel Xeon).", "VASP, BEEF-vdW relaxation (12 atoms, 48 k-points, 4 steps): 7.1 min on 16 vCPUs (AMD EPYC).", "VASP, BEEF-vdW single point with band energies (12 atoms, 80 k-points, bands at 103 k-points): 3.4 min on 16 vCPUs (AMD EPYC).", "Together these used 4.0 vCPU-hours."]}}